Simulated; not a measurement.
{"material": "Ru₂Si on 3C-SiC(001)", "family": "contacts to silicon carbide", "design": {"semiconductor": "3C-SiC", "face": "(001)", "contact": "Ru2Si"}, "name": "Ru₂Si on 3C-SiC(001)", "semiconductor": "3C-SiC", "semiconductor_face": "(001)", "contact": "Ru2Si", "contact_structure": "Co₂Si type", "contact_space_group": "Pnma", "spin": "none, so any magnetic order is left out", "terminating_element": null, "segregated_element": null, "method": "Periodic cells of alternating semiconductor and contact, each with two interfaces and its own orientation of the contact, which takes the strain. The learned potential PET-MAD chose each cell's endings and arrangement. Our DFT code then relaxed all but the semiconductor's middle in r²SCAN (PAW, 480 eV). A barrier joins r²SCAN's Fermi level to the bulk's HSE06 band edges through the electrostatic potential in that middle, with spin–orbit coupling in the valence edge. It and the interface energy are means of the cell's two interfaces. The interface energy is against the bulk semiconductor and the strained contact, whose strain energy is the learned potential's, at the chemical potentials given, which are in the middle of any range that is left free, and against the pure element for any added atoms. That with no reservoir has each cell at the potentials that favour it least, of those that the two crystals allow. A relaxation has settled once its forces are under 0.12 eV/Å and the next step promises under 0.03 eV, or once they are under 0.35 eV/Å and two steps have gained under 0.03 eV.", "check_against_measurements": {"summary": "This method failed its comparison with measurements on such contacts. Against 8 published barriers of cleanly laid or reacted contacts on bare 6H-SiC, it was 0.39 eV off (root mean square), and 0.18 eV too high on average. Seven more, on oxygen-covered 3C-SiC, were 0.71 eV too low. Over all 15, the difference between two contacts was 0.51 eV off, which is worse than the 0.41 eV of predicting none, and had the right sign in only 12 of 23 pairs that differ by 0.2 eV or more. Most compounds, and interface energies, are unchecked. The calculated gaps are 0.11 to 0.14 eV under the measured ones in Hara's thesis (Kyoto University). So these values are this method's, and aren't known to be a real contact's.", "properties": {}}, "notes": ["with one cell, the barrier is that of the arrangement found, and another search could give a different one", "every interface is clean and at 0 K; the search lets the outer 3 to 4 Å of each crystal mix, which for a reactive metal can take up most or all of the contact, as that may be only 11 Å thick", "the search is short and can miss the lowest arrangement, and the barriers have no image lowering or band bending", "the k-mesh is shifted to leave out the zone's centre, so states at a band's very edge aren't sampled; a negative barrier means that the Fermi level lies in the band, and its size is rough", "VASP supplied the band edges' small steps from the k-mesh to the true extrema, and the spin–orbit shift"], "electron_barrier_eV": 0.66, "hole_barrier_eV": 1.57, "hse06_band_gap_eV": 2.22, "interface_energy_J_per_m2": 1.53, "interface_energy_with_no_reservoir_J_per_m2": 1.98, "values_are": "means over the cells", "cells_without_a_result": 0, "barrier_standard_error_eV": 0.27, "barrier_standard_error_is": "from the 0.27 eV by which such a contact's cells usually scatter", "chemical_potentials_against_the_elements_eV": {"Si": -0.36, "C": -0.36, "Ru": -0.42}, "cells": [{"contact_face": "(001)", "contact_strains_percent": [6.5, -1.4], "area_angstrom2": 66.3, "formula": "C63Ru43Si95", "electron_barrier_eV": 0.66, "hole_barrier_eV": 1.57, "interface_energy_J_per_m2": 1.53, "rough_electron_barriers_at_the_semiconductors_upper_and_lower_faces_from_the_field_in_its_middle_eV": [0.45, 0.86], "k_mesh": [4, 4, 1], "largest_force_eV_per_angstrom": 0.104, "relaxation_settled": true, "thickest_mixed_layer_angstrom": 0.4, "contact_atoms": 67, "contact_atoms_over_3.6_angstrom_from_the_semiconductors": 43, "structure_from_the_learned_potential": {"lattice_angstrom": [[3.079, 6.157, 0.0], [-9.236, 3.079, 0.0], [1.513, -2.024, 35.589]], "species": ["Ru", "Ru", "Ru", "Ru", "Ru", "Ru", "Si", "Si", "Ru", "Si", "Ru", "Si", "Si", "Ru", "Si", "Ru", "Si", "Ru", "Ru", "Si", "Si", "Si", "Si", "Si", "Si", "Si", "C", "C", "C", "C", "C", "C", "C", "Si", "Si", "Si", "Si", "Si", "Si", "Si", "C", "C", "C", "C", "C", "C", "C", "Si", "Si", "Si", "Si", "Si", "Si", "Si", "C", "C", "C", "C", "C", "C", "C", "Si", "Si", "Si", "Si", "Si", "Si", "Si", "C", "C", "C", "C", "C", "C", "C", "Si", "Si", "Si", "Si", "Si", "Si", "Si", "C", "C", "C", "C", "C", "C", "C", "Si", "Si", "Si", "Si", "Si", "Si", "Si", "C", "C", "C", "C", "C", "C", "C", "Si", "Si", "Si", "Si", "Si", "Si", "Si", "C", "C", "C", "C", "C", "C", "C", "Si", "Si", "Si", "Si", "Si", "Si", "Si", "C", "C", "C", "C", "C", "C", "C", "Si", "Si", "Si", "Si", "Si", "Si", "Si", "C", "C", "C", "C", "C", "C", "C", "Si", "Si", "Si", "Si", "Si", "Si", "Si", "Ru", "Ru", "Si", "Ru", "Ru", "Si", "Ru", "Si", "Si", "Ru", "Ru", "Si", "Si", "Ru", "Ru", "Ru", "Ru", "Ru", "Ru", "Si", "Si", "Si", "Ru", "Ru", "Ru", "Ru", "Ru", "Ru", "Si", "Si", "Si", "Ru", "Ru", "Ru", "Ru", "Ru", "Ru", "Si", "Si", "Si", "Ru", "Ru", "Ru", "Ru", "Ru", "Ru", "Si", "Si", "Si"], "cartesian_positions_angstrom": [[0.08, 2.632, -15.014], [-5.38, 6.59, -14.93], [-4.47, 1.417, -14.716], [-4.489, 4.1, -14.811], [-0.792, 5.086, -14.367], [-8.528, 3.017, -14.248], [-7.134, 5.22, -13.978], [-1.512, 0.484, -13.424], [-2.244, 2.731, -13.672], [-2.987, 5.584, -13.608], [1.528, 4.26, -12.919], [-4.454, 2.904, -12.729], [-5.541, 7.669, -12.402], [-5.271, 5.223, -12.44], [-6.99, 3.582, -12.326], [0.108, 1.804, -12.265], [-0.775, 4.059, -12.254], [-0.424, 6.836, -12.163], [-3.218, 7.55, -12.164], [1.868, 4.601, -10.498], [-1.603, 1.52, -10.544], [-7.887, 4.653, -10.31], [-1.653, 7.662, -10.33], [-4.32, 4.67, -10.314], [-1.903, 4.642, -10.279], [-4.626, 7.7, -10.218], [1.565, 6.138, -9.379], [-7.653, 6.197, -9.31], [-1.584, 3.038, -9.298], [-4.628, 3.079, -9.273], [-7.683, 3.132, -9.219], [-1.574, 6.159, -9.194], [-4.596, 6.164, -9.162], [-0.018, 3.097, -8.236], [0.021, 6.136, -8.228], [-0.021, 0.019, -8.186], [-6.155, 6.16, -8.156], [-6.144, 3.113, -8.158], [-3.088, 3.047, -8.175], [-3.077, 6.168, -8.089], [-0.006, 1.562, -7.108], [0.003, 4.613, -7.114], [-6.166, 7.714, -7.086], [-3.07, 1.511, -7.095], [-6.16, 4.633, -7.062], [-3.081, 4.593, -7.062], [-3.074, 7.728, -7.054], [1.532, 4.62, -5.999], [-1.538, 1.541, -6.001], [-1.532, 4.609, -5.996], [-7.708, 4.626, -5.994], [-1.527, 7.693, -5.987], [-4.623, 7.713, -5.986], [-4.618, 4.616, -5.976], [-1.536, 3.075, -4.901], [-1.537, 6.152, -4.902], [-7.7, 6.162, -4.902], [1.539, 6.158, -4.905], [-4.614, 3.076, -4.894], [-4.619, 6.164, -4.899], [-7.703, 3.089, -4.897], [0.0, 0.0, -3.81], [0.0, 3.079, -3.81], [-6.157, 3.079, -3.81], [-6.157, 6.157, -3.81], [0.0, 6.157, -3.81], [-3.079, 3.079, -3.81], [-3.079, 6.157, -3.81], [0.0, 1.539, -2.721], [0.0, 4.618, -2.721], [-6.157, 4.618, -2.721], [-6.157, 7.696, -2.721], [-3.079, 1.539, -2.721], [-3.079, 4.618, -2.721], [-3.079, 7.696, -2.721], [-4.618, 7.696, -1.633], [-7.696, 4.618, -1.633], [-4.618, 1.539, -1.633], [-4.618, 4.618, -1.633], [1.539, 4.618, -1.633], [-1.539, 1.539, -1.633], [-1.539, 4.618, -1.633], [-7.696, 3.079, -0.544], [-7.696, 6.157, -0.544], [-4.618, 3.079, -0.544], [-4.618, 6.157, -0.544], [1.539, 6.157, -0.544], [-1.539, 3.079, -0.544], [-1.539, 6.157, -0.544], [-3.079, 6.157, 0.544], [-6.157, 3.079, 0.544], [0.0, 6.157, 0.544], [-3.079, 3.079, 0.544], [-6.157, 6.157, 0.544], [0.0, 0.0, 0.544], [0.0, 3.079, 0.544], [-3.079, 7.696, 1.633], [-6.157, 4.618, 1.633], [-3.079, 1.539, 1.633], [-3.079, 4.618, 1.633], [-6.157, 7.696, 1.633], [0.0, 1.539, 1.633], [0.0, 4.618, 1.633], [-1.539, 4.618, 2.721], [-4.618, 1.539, 2.721], [1.539, 4.618, 2.721], [-1.539, 1.539, 2.721], [-4.618, 4.618, 2.721], [-4.618, 7.696, 2.721], [-7.696, 4.618, 2.721], [-1.539, 6.157, 3.81], [-4.618, 3.079, 3.81], [1.539, 6.157, 3.81], [-1.539, 3.079, 3.81], [-4.618, 6.157, 3.81], [-7.696, 3.079, 3.81], [1.539, 3.079, 3.81], [0.001, 3.082, 4.902], [0.002, 6.151, 4.898], [-6.158, 6.159, 4.9], [0.0, -0.0, 4.894], [-3.078, 3.072, 4.9], [-3.08, 6.154, 4.894], [-6.156, 3.074, 4.896], [-6.159, 7.705, 5.986], [0.002, 1.537, 5.987], [-6.156, 4.609, 5.989], [-3.083, 7.69, 5.993], [-3.073, 4.616, 5.993], [-3.081, 1.528, 5.999], [0.001, 4.624, 6.005], [-4.612, 4.617, 7.068], [-4.629, 7.704, 7.076], [-1.53, 1.514, 7.078], [-7.697, 4.621, 7.076], [-1.549, 7.668, 7.078], [-1.541, 4.622, 7.086], [1.553, 4.631, 7.093], [-4.636, 6.159, 8.138], [-7.674, 6.166, 8.151], [-4.614, 3.045, 8.162], [-1.54, 3.089, 8.157], [-7.714, 3.072, 8.185], [1.554, 6.16, 8.2], [-1.547, 6.14, 8.222], [-6.161, 3.314, 9.194], [-3.056, 2.789, 9.197], [0.017, 3.016, 9.2], [-3.126, 6.186, 9.233], [0.032, 6.153, 9.345], [-6.148, 6.163, 9.333], [-0.016, 0.051, 9.395], [0.308, 1.788, 11.128], [-6.043, 4.56, 11.128], [0.464, 4.402, 11.179], [-2.842, 1.612, 11.186], [-6.301, 7.581, 11.249], [-3.772, 3.776, 11.352], [-3.68, 6.235, 11.404], [-7.426, 2.597, 11.456], [-1.419, 6.343, 12.091], [-1.586, 4.014, 12.511], [-5.4, 2.258, 12.593], [-1.104, 1.46, 12.843], [-6.444, 5.933, 12.992], [0.546, 5.681, 13.277], [-7.718, 3.75, 13.472], [-4.229, 4.626, 13.459], [-4.604, 7.238, 13.835], [0.622, 3.09, 13.979], [-3.14, 2.183, 13.942], [-5.608, 2.82, 14.809], [-1.535, 3.891, 14.912], [-6.729, 7.724, 14.898], [-2.009, 6.202, 14.621], [-0.866, 0.824, 15.034], [-6.171, 5.167, 15.219], [-7.728, 2.821, 15.988], [-3.765, 3.966, 15.986], [0.383, 4.965, 16.112], [-4.067, 6.38, 16.094], [-3.165, 1.123, 16.008], [0.854, 2.104, 16.201], [-2.264, 7.901, 16.904], [-1.452, 2.735, 17.019], [-6.325, 6.926, 17.166], [-1.97, 5.298, 17.483], [2.491, 6.441, 17.63], [-5.948, 4.274, 17.722], [-7.653, 2.592, 18.443], [-3.586, 3.497, 18.387], [0.721, 4.802, 18.517], [-4.146, 6.427, 18.63], [-3.165, 0.902, 18.397], [0.95, 2.464, 18.564], [-5.367, 2.281, 19.511], [-1.377, 3.753, 19.522], [-6.484, 7.804, 19.825], [-1.977, 6.132, 19.856], [-0.93, 1.32, 19.692], [-6.069, 5.446, 19.866]]}, "structure_relaxed_in_r2scan": {"lattice_angstrom": [[3.079, 6.157, 0.0], [-9.236, 3.079, 0.0], [1.661, -1.886, 35.565]], "species": ["Ru", "Ru", "Ru", "Ru", "Ru", "Ru", "Si", "Si", "Ru", "Si", "Ru", "Si", "Si", "Ru", "Si", "Ru", "Si", "Ru", "Ru", "Si", "Si", "Si", "Si", "Si", "Si", "Si", "C", "C", "C", "C", "C", "C", "C", "Si", "Si", "Si", "Si", "Si", "Si", "Si", "C", "C", "C", "C", "C", "C", "C", "Si", "Si", "Si", "Si", "Si", "Si", "Si", "C", "C", "C", "C", "C", "C", "C", "Si", "Si", "Si", "Si", "Si", "Si", "Si", "C", "C", "C", "C", "C", "C", "C", "Si", "Si", "Si", "Si", "Si", "Si", "Si", "C", "C", "C", "C", "C", "C", "C", "Si", "Si", "Si", "Si", "Si", "Si", "Si", "C", "C", "C", "C", "C", "C", "C", "Si", "Si", "Si", "Si", "Si", "Si", "Si", "C", "C", "C", "C", "C", "C", "C", "Si", "Si", "Si", "Si", "Si", "Si", "Si", "C", "C", "C", "C", "C", "C", "C", "Si", "Si", "Si", "Si", "Si", "Si", "Si", "C", "C", "C", "C", "C", "C", "C", "Si", "Si", "Si", "Si", "Si", "Si", "Si", "Ru", "Ru", "Si", "Ru", "Ru", "Si", "Ru", "Si", "Si", "Ru", "Ru", "Si", "Si", "Ru", "Ru", "Ru", "Ru", "Ru", "Ru", "Si", "Si", "Si", "Ru", "Ru", "Ru", "Ru", "Ru", "Ru", "Si", "Si", "Si", "Ru", "Ru", "Ru", "Ru", "Ru", "Ru", "Si", "Si", "Si", "Ru", "Ru", "Ru", "Ru", "Ru", "Ru", "Si", "Si", "Si"], "cartesian_positions_angstrom": [[-0.081, 2.639, -15.062], [-5.581, 6.519, -14.901], [-4.695, 1.368, -14.628], [-4.645, 4.017, -14.777], [-1.079, 5.044, -14.382], [-8.696, 2.981, -14.289], [-7.315, 5.188, -14.01], [-1.459, 0.58, -13.155], [-2.359, 2.681, -13.608], [-3.282, 5.692, -13.725], [1.411, 4.407, -13.007], [-4.552, 2.861, -12.673], [-5.57, 7.486, -12.497], [-5.51, 5.068, -12.39], [-7.14, 3.376, -12.475], [0.202, 1.871, -12.265], [-0.841, 4.103, -12.258], [-0.487, 6.745, -12.153], [-3.224, 7.438, -12.076], [1.925, 4.605, -10.488], [-1.576, 1.497, -10.532], [-7.756, 4.66, -10.338], [-1.635, 7.646, -10.286], [-4.374, 4.673, -10.293], [-1.946, 4.641, -10.263], [-4.693, 7.69, -10.199], [1.573, 6.137, -9.365], [-7.639, 6.194, -9.305], [-1.585, 3.033, -9.311], [-4.621, 3.067, -9.256], [-7.674, 3.137, -9.228], [-1.574, 6.147, -9.172], [-4.61, 6.159, -9.131], [-0.01, 3.092, -8.246], [0.028, 6.13, -8.221], [-0.007, 0.026, -8.183], [-6.156, 6.158, -8.129], [-6.142, 3.102, -8.151], [-3.08, 3.039, -8.167], [-3.085, 6.172, -8.075], [-0.003, 1.563, -7.106], [0.009, 4.607, -7.114], [-6.165, 7.72, -7.077], [-3.063, 1.508, -7.087], [-6.16, 4.623, -7.05], [-3.079, 4.591, -7.059], [-3.075, 7.726, -7.038], [1.534, 4.618, -5.995], [-1.532, 1.543, -5.997], [-1.527, 4.609, -5.999], [-7.707, 4.622, -5.991], [-1.524, 7.691, -5.984], [-4.625, 7.712, -5.979], [-4.616, 4.614, -5.974], [-1.537, 3.079, -4.899], [-1.537, 6.15, -4.901], [-7.699, 6.159, -4.899], [1.538, 6.159, -4.903], [-4.614, 3.075, -4.891], [-4.619, 6.163, -4.896], [-7.705, 3.088, -4.892], [0.0, 0.0, -3.81], [0.0, 3.079, -3.81], [-6.157, 3.079, -3.81], [-6.157, 6.157, -3.81], [0.0, 6.157, -3.81], [-3.079, 3.079, -3.81], [-3.079, 6.157, -3.81], [0.0, 1.539, -2.721], [0.0, 4.618, -2.721], [-6.157, 4.618, -2.721], [-6.157, 7.696, -2.721], [-3.079, 1.539, -2.721], [-3.079, 4.618, -2.721], [-3.079, 7.696, -2.721], [-4.618, 7.696, -1.633], [-7.696, 4.618, -1.633], [-4.618, 1.539, -1.633], [-4.618, 4.618, -1.633], [1.539, 4.618, -1.633], [-1.539, 1.539, -1.633], [-1.539, 4.618, -1.633], [-7.696, 3.079, -0.544], [-7.696, 6.157, -0.544], [-4.618, 3.079, -0.544], [-4.618, 6.157, -0.544], [1.539, 6.157, -0.544], [-1.539, 3.079, -0.544], [-1.539, 6.157, -0.544], [-3.079, 6.157, 0.544], [-6.157, 3.079, 0.544], [0.0, 6.157, 0.544], [-3.079, 3.079, 0.544], [-6.157, 6.157, 0.544], [0.0, 0.0, 0.544], [0.0, 3.079, 0.544], [-3.079, 7.696, 1.633], [-6.157, 4.618, 1.633], [-3.079, 1.539, 1.633], [-3.079, 4.618, 1.633], [-6.157, 7.696, 1.633], [0.0, 1.539, 1.633], [0.0, 4.618, 1.633], [-1.539, 4.618, 2.721], [-4.618, 1.539, 2.721], [1.539, 4.618, 2.721], [-1.539, 1.539, 2.721], [-4.618, 4.618, 2.721], [-4.618, 7.696, 2.721], [-7.696, 4.618, 2.721], [-1.539, 6.157, 3.81], [-4.618, 3.079, 3.81], [1.539, 6.157, 3.81], [-1.539, 3.079, 3.81], [-4.618, 6.157, 3.81], [-7.696, 3.079, 3.81], [1.539, 3.079, 3.81], [0.0, 3.082, 4.902], [0.001, 6.152, 4.898], [-6.158, 6.158, 4.901], [-0.001, -0.0, 4.893], [-3.078, 3.073, 4.899], [-3.08, 6.154, 4.895], [-6.156, 3.074, 4.894], [-6.16, 7.706, 5.978], [0.003, 1.538, 5.985], [-6.158, 4.608, 5.986], [-3.079, 7.693, 5.985], [-3.075, 4.614, 5.99], [-3.079, 1.532, 5.997], [0.001, 4.624, 5.998], [-4.614, 4.625, 7.066], [-4.628, 7.707, 7.066], [-1.527, 1.51, 7.075], [-7.697, 4.62, 7.079], [-1.55, 7.673, 7.075], [-1.539, 4.623, 7.082], [1.548, 4.622, 7.087], [-4.641, 6.168, 8.121], [-7.679, 6.162, 8.155], [-4.608, 3.057, 8.175], [-1.529, 3.09, 8.158], [-7.712, 3.069, 8.182], [1.549, 6.15, 8.185], [-1.539, 6.141, 8.211], [-6.165, 3.312, 9.215], [-3.042, 2.784, 9.185], [0.018, 2.987, 9.22], [-3.128, 6.232, 9.204], [0.033, 6.186, 9.337], [-6.145, 6.175, 9.326], [-0.027, 0.025, 9.37], [0.303, 1.668, 11.114], [-6.027, 4.583, 11.153], [0.495, 4.365, 11.242], [-2.822, 1.654, 11.181], [-6.278, 7.583, 11.247], [-3.793, 3.792, 11.37], [-3.65, 6.245, 11.367], [-7.448, 2.652, 11.488], [-1.39, 6.385, 12.011], [-1.623, 4.099, 12.518], [-5.399, 2.28, 12.556], [-1.121, 1.566, 12.866], [-6.494, 5.978, 12.996], [0.548, 5.746, 13.277], [-7.718, 3.839, 13.501], [-4.258, 4.68, 13.471], [-4.627, 7.294, 13.78], [0.592, 3.165, 14.031], [-3.167, 2.274, 13.974], [-5.654, 2.867, 14.763], [-1.586, 3.992, 14.911], [-6.728, 7.812, 14.908], [-2.008, 6.29, 14.572], [-0.912, 0.898, 15.066], [-6.196, 5.259, 15.251], [-7.775, 2.868, 15.981], [-3.844, 4.051, 16.019], [0.408, 5.019, 16.192], [-4.077, 6.47, 16.054], [-3.237, 1.144, 16.0], [0.818, 2.148, 16.229], [-2.304, 7.958, 16.876], [-1.547, 2.782, 16.98], [-6.35, 6.986, 17.188], [-1.996, 5.361, 17.418], [2.457, 6.509, 17.663], [-5.993, 4.329, 17.771], [-7.708, 2.634, 18.438], [-3.613, 3.563, 18.383], [0.744, 4.96, 18.624], [-4.17, 6.494, 18.614], [-3.211, 0.994, 18.414], [0.921, 2.64, 18.548], [-5.399, 2.355, 19.474], [-1.426, 3.844, 19.447], [-6.474, 7.914, 19.951], [-2.011, 6.203, 19.836], [-0.925, 1.421, 19.727], [-6.111, 5.595, 19.847]]}}], "notes_on_the_results": {"notes": ["the search could add or remove atoms at the chemical potentials given, as if from a reservoir, and the interface energy includes what that gained; had the two crystals been their only source, with pure elements left over, the same cells would give 1.98 J/m², or less if those elements reacted in turn"]}, "run_times": ["structure search with the learned potential PET-MAD (201 atoms): 1,265 s on 16 vCPUs (AMD EPYC).", "r²SCAN relaxation in our DFT code (201 atoms): 538 s on 16 vCPUs (AMD EPYC).", "r²SCAN single point in our DFT code (201 atoms): 1,507 s on 16 vCPUs (AMD EPYC)."]}